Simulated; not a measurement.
{"formula": "Er2Ti3Si4", "space_group": "P4_12_12", "property": "optical response and colour of a metal", "method": {"name": "r²SCAN", "program": "our DFT code", "known_error": "In our tests on 21 metals, its reflectance near 633 nm missed the measured one by 4 percentage points in the median, but by 19 to 28 in copper, TiN and AuAl₂, and in an earlier test by 38 in VN."}, "notes": ["The spectrum is that of independent particles, without local fields or spin–orbit coupling. The free electrons' damping isn't calculated, but taken as 0.1 eV. The transitions between bands are smeared by 0.1 eV, and their lifetimes, which would smooth peaks and dips, are left out.", "A reflectance is a flat surface's at normal incidence, and the colour is that of its mirror reflection in daylight. They and ε are means over polarisations. The film is free-standing and has that mean ε, and the sunlight is AM1.5G. The sphere is far smaller than the wavelength, and a value for a range is a mean over photon energy.", "These are the figures of the magnetic order that is given, and can change much with that order. The plasma energy and colour can be far off if the moments are false. The 4f electrons of Er are held in the core, so every transition from or to them is missing.", "The lowest plasmon is taken as the first energy at which ε₁ rises through zero with an ε₂ under 2, or under 5 if that zero is sharp. The strongest peak of energy loss can lie far higher. Over 8 eV ε₁ often grazes zero, so the plasmon can be many eV wide, and another zero could have counted. Its energy hasn't been tested against measurement.", "The remaining notes are on the crystal's structure and ground state.", "Er is calculated as trivalent, with its 4f electrons held in the core, so their moment and levels are left out. Its PAW file is pslibrary's, regenerated with an added f projector that was set by agreement with VASP."], "caution": "The crystal's structure or ground state is in some doubt; see the notes after the results.", "structure": {"cell": {"a": 7.01, "c": 12.856}, "sites": [["Er", "8b", 0.0005, 0.3408, 0.0337], ["Ti", "4a", 0.672, 0.672, 0], ["Ti", "8b", -0.0077, 0.8478, 0.1243], ["Si", "8b", 0.0473, 0.7087, 0.9358], ["Si", "8b", 0.1311, 0.2044, 0.8171]], "relaxed_in": "r²SCAN", "starting_structure": "a measured one from the Crystallography Open Database"}, "values": {"unscreened_plasma_energy_of_free_electrons_eV": 1.73, "least_unscreened_plasma_energy_over_polarisations_eV": 1.33, "polarisation_of_plasmon_and_onset": "across c", "lowest_plasmon_eV": 17.05, "interband_onset_eV": null, "reflectance_percent": {"450 nm": 44, "550 nm": 47, "633 nm": 47, "650 nm": 47}, "permittivity_at_633_nm": {"ε1": 4.7, "ε2": 17}, "interband_ε2": {"0.5 eV": 68, "0.75 eV": 42, "1 eV": 25, "1.25 eV": 18, "1.5 eV": 19, "2 eV": 17, "3 eV": 13, "5 eV": 11}, "colour_CIELAB": {"L*": 74, "a*": -1, "b*": 3, "C*": 3}, "sunlight_absorbed_by_an_opaque_piece_percent": 50, "daylight_through_a_10_nm_film_percent": 27, "width_of_hyperbolic_range_eV": 0.0, "absorption_of_a_small_sphere_in_water_um2_per_um3": {"400 to 700 nm": 15, "700 to 1350 nm": 6.3}, "mean_interband_ε2_from_800_to_2500_nm": 31}, "ground_state": {"method": "r²SCAN", "program": "our DFT code", "energy_above_hull_meV_per_atom": 0, "magnetic_order_without_4f_moments": "ferromagnetic"}, "notes_on_the_results": {"notes": ["The free electrons' plasma energy is 1.73 eV (1.9 across c and 1.3 along c). The plasmon is given for light polarised across c, where the crystal conducts best. That polarisation's ε₁ first rises through zero at 0.13 eV, but with an ε₂ of 267 that is too damped to count as a plasmon. The lowest zero that is sharp, or has little loss, is the plasmon at 17.05 eV.", "For light polarised across c, the ε₂ of the transitions between bands is already over 1 at 0.3 eV, the lowest energy that is looked at, so no onset is given. A clear window, in which it stays under 1 just above the plasmon, is looked for only where the plasmon lies under 5 eV.", "The absorption of a small sphere of it in water has no strong, clear peak between 0.5 and 5 eV, but rises to 41 μm² per μm³ by 5 eV. The sphere's plasmon needs ε₁ near −3.5 and a small ε₂.", "From 0.3 eV, the lowest energy that is looked at, to 0.58 eV, ε₁ is negative for one polarisation and positive for another, and that is the widest of several such stretches. But to count as hyperbolic it has to be larger in size than ε₂ in both, and no such range is 0.05 eV wide. Within that stretch it comes nearest at 0.54 eV, where ε is −4.6 + 61i across c and 5.9 + 76i along c.", "The remaining notes are on the crystal's structure and ground state.", "DFT often gives a metal weak moments, outside its 4f shells, that the real one lacks, so this one's may not be real. In the real crystal, ordered 4f spins can induce such weak moments, and set their order."]}, "run_times": {"this_property": ["Our DFT code, r²SCAN single point with independent-particle optics (36 atoms, 144 k-points, 441 bands, k·p interpolation between the k-points, spin-polarised): 6.3 min on 16 vCPUs (AMD EPYC)."]}}